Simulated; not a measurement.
{"formula": "BaCaSi2", "space_group": "Pmc2_1", "property": "plasma frequency and Fermi velocity", "method": {"name": "r²SCAN", "program": "The DFT code and BoltzTraP2 26.3.1", "known_error": "In our tests on 28 metals, its plasma frequencies missed the measured ones by 13% in the median and were mostly too high, most of all in the magnets Fe and FeSn, at 1.7 and 2.6 times the measured."}, "notes": ["BoltzTraP2 interpolated the bands from 175 irreducible k-points. The sums over the Fermi surface are at 300 K, without spin–orbit coupling. The plasma frequency is Drude's, unscreened. All electrons are taken to have one mean free path λ, which isn't calculated. Correlations that make electrons heavier are left out."], "caution": "The crystal's structure or ground state is in some doubt; see the notes after the results.", "structure": {"cell": {"a": 4.024, "b": 6.29, "c": 8.868}, "sites": [["Ba", "2a", 0, 0.129, 0], ["Ca", "2b", 0.5, 0.3735, 0.3686], ["Si", "2a", 0, 0.3857, 0.6481], ["Si", "2b", 0.5, 0.1765, 0.7037]], "relaxed_in": "r²SCAN", "starting_structure": "a calculated one from the Alexandria database"}, "values": {"plasma_frequency_eV": 1.73, "rms_fermi_velocity_1e5_m_per_s": 2.85, "resistivity_times_mean_free_path_1e-16_ohm_m2": 59.5, "lowest_plasma_frequency_eV": 1.16, "highest_plasma_frequency_eV": 2.26, "resistivity_times_mean_free_path_along_best_axis_1e-16_ohm_m2": 42.1, "resistivity_times_mean_free_path_along_worst_axis_1e-16_ohm_m2": 81.1}, "ground_state": {"method": "r²SCAN", "program": "dft", "energy_above_hull_meV_per_atom": 68, "magnetic_order": "none"}, "notes_on_the_results": {"notes": ["The plasma frequency is 2.26 eV along a, 1.59 along c and 1.16 along b, with a root mean square of 1.73. On their own k-mesh, these sums have 0.40 states per eV and atom at the Fermi level.", "The resistivity times λ is 42.1 × 10⁻¹⁶ Ω m² along a, 69.6 along c and 81.1 along b, with a harmonic mean of 59.5.", "The remaining notes are on the crystal's structure and ground state.", "Another structure of this formula, one from OQMD in space group Amm2, lies 24 meV per atom below the crystal."]}, "run_times": {"this_property": ["r²SCAN single point with band energies (8 atoms, 210 k-points, bands at 69 k-points): 15 s on 4 vCPUs (AMD EPYC).", "r²SCAN single point with band energies, 2 runs (8 atoms, 210 k-points): 8 s (bands at 175 k-points) and 14 s (bands at 320 k-points) on 16 vCPUs (AMD EPYC).", "BoltzTraP2, band interpolation and Boltzmann transport, 2 runs (8 atoms, 5 bands): 3 s (175 irreducible k-points) and 4 s (69 irreducible k-points) on 4 vCPUs (Intel Xeon).", "Together these used 7.3 vCPU-minutes."]}}